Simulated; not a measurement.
{"title": "Electromigration barriers: the Al vacancy on PtAl2(110)", "crystal": {"formula": "PtAl2", "structure": "fluorite", "space group": "Fm-3m (225)", "r²SCAN conventional cell's edges in Å, and its angles": [5.906, 5.906, 5.906, 90.0, 90.0, 90.0]}, "face": "An ideal cut, bare and relaxed, with no search for a reconstruction or segregation. It has Al and Pt outermost.", "method": "Plane-wave PAW DFT, in a periodic slab of 60 atoms, 8.3 Å thick, with its lowest layers held, about 15 Å of vacuum and a dipole correction, at the perfect crystal's lattice at 0 K, with no spin–orbit coupling or zero-point energy. The learned potential PET-MAD proposed the starting structures, and gives none of the values. Structures and vibrations are r²SCAN's, without spin, with 0.25 eV of Gaussian smearing and k-points about 0.20 Å⁻¹ apart. Energies are single points on an interpolated mesh that is twice as fine, extrapolated from 0.15 eV of smearing to none, each with a search for lower electronic and magnetic states at 0.31 Å⁻¹. PBEsol and RPBE take those structures, scaled to their own volumes of the crystal. The smooth cutoff's middle is 570 eV in r²SCAN and 360 eV in the others.", "lab_check": "This method missed its lab check. The main method differed from 11 measured barriers of a metal's own adatom, on faces of Al, Cu, Ir, Rh and W, by 22% on average (9 too high), and gave no value for 1 more. Our limit for passing is 20%. Vacancies, formation energies and compounds' faces are unchecked.", "our_tests": "In r²SCAN, on pure metals, larger slabs moved 47 defects' easiest barriers on average by 5% of their mean size (0.29 eV at most, and 8 by over 10%), their formation energies by 10% (0.22 eV, and 22), and 39 activation energies by 4% (0.28 eV, and 7). Denser k-points moved barriers and activation energies by under 1% on average, and δD's prefactor by up to twofold. Compounds' faces weren't tested so. A search can miss a lower form or route. ", "about": "As this defect travels it carries 1 Al atom the other way. A migration barrier is the highest saddle of the lowest route found on which the defect advances without end, over the lowest form that has the same atoms, which needn't lie on that route. How much it carries depends on its number too, so the activation energy adds its formation energy, with atoms taken from or given to the bulk. That is an effective energy at 300 °C, with the chemical potentials that the bulk's single defects set at the exact composition. δD is its number per area in equilibrium, with its vibrations' entropy, times its diffusion coefficient and an atom's volume, on a terrace with no steps or thermal expansion. Neither δD nor the activation energy is given where it forms for under 0.15 eV in this slab, since a face with so cheap a defect wouldn't stay as it was cut. Rates are from classical harmonic transition-state theory, with the forms in equilibrium with each other, and are poor for barriers under about 0.15 eV. All methods use r²SCAN's vibrations of all the free atoms, in which any mode under 0.5 THz counts as that, but for a saddle's unstable one. Diffusion is that of a walk on the listed hops. A hop with no prefactor of its own takes that of r²SCAN's limiting one, and a form with no vibrations of its own takes the entropy of r²SCAN's lowest. The walk's count of parallel paths can be threefold off. The temperatures stand for a working chip, an accelerated test and the hottest step in making its wiring, at zero pressure. The current's force isn't calculated here. Lengths are in Å, volumes in Å³, charges in e and moments in μB. Bader charges are rough, and are left out where the program found their basins unstable.", "search": {"about": "The potential tried hops of near atoms of either element into an empty site, and of two in a chain where one alone fell back. The defect had to stay within about 5 Å across, with at most three further misplaced atoms or empty sites, and no deeper than 1.6 Å. That width left out its displaced neighbours. A second search, from another seed, went on from the first. It sought no saddle over 7 eV. r²SCAN screened the likely hops by single points, and refined the lowest routes by climbing-image elastic bands.", "on the potential": {"forms": 6, "elastic bands": 14}, "in r²SCAN": {"single points": 6, "relaxations": 3, "elastic bands": 3}}, "supercell": [[8.3517, -5.9055, 0.0], [8.3517, 5.9055, 0.0], [0.0, 0.0, 23.0]], "top layers of the clean face, in r²SCAN": {"Al": {"mean Bader charge": 1.67}, "Pt": {"mean Bader charge": -3.26}}, "forms, with energies over each method's lowest": [{"form": 1, "energy, eV": {"r²SCAN": 0.0, "PBEsol": 0.0, "RPBE": 0.0}, "in r²SCAN": {"parts": [{"part": "Al vacancy", "site's depth under the top": 0.0, "neighbours": {"Pt": "1 at 2.53, 2 at 2.58", "Al": "1 at 2.54, 2 at 2.86, 1 at 3.14"}, "neighbours in the perfect cell": {"Pt": "3 at 2.50", "Al": "1 at 2.78, 2 at 2.90, 1 at 3.13"}, "neighbours' mean Bader charges": {"Pt": -3.05, "Al": 1.86}}], "structure": {"elements, in order": "Al16Pt8Al23Pt12", "positions": [[2.0879, 1.4764, 6.5], [10.4396, -1.4764, 6.5], [8.3517, -1.4764, 8.5879], [8.3517, -4.4292, 8.5879], [6.2638, 1.4764, 6.5], [6.2638, 4.4292, 6.5], [12.5275, -1.4764, 8.5879], [4.1758, 1.4764, 8.5879], [10.4396, 1.4764, 6.5], [2.0879, -1.4764, 6.5], [8.3517, 4.4292, 8.5879], [8.3517, 1.4764, 8.5879], [6.2638, -4.4292, 6.5], [6.2638, -1.4764, 6.5], [4.1758, -1.4764, 8.5879], [12.5275, 1.4764, 8.5879], [0.0, 0.0, 6.5], [10.4396, -2.9528, 8.5879], [4.1758, 0.0, 6.5], [6.2638, 2.9528, 8.5879], [8.3517, 0.0, 6.5], [10.4396, 2.9528, 8.5879], [12.5275, 0.0, 6.5], [6.2638, -2.9528, 8.5879], [10.4396, -4.4459, 10.6635], [10.4395, -1.495, 10.6831], [8.3521, -1.4762, 12.738], [8.3894, -4.4344, 12.7515], [10.4394, -1.3823, 14.6645], [6.2691, 1.4913, 10.688], [6.2553, 4.4188, 10.6755], [12.5268, -1.476, 12.7382], [4.1379, 1.4709, 12.7516], [6.3244, 1.4217, 14.7536], [14.6037, -1.3767, 14.7613], [10.4395, 1.4944, 10.6819], [10.4395, 4.4303, 10.6638], [8.3295, 4.4433, 12.7217], [8.3667, 1.4765, 12.7308], [10.4392, 1.3971, 14.7057], [2.0875, -1.1504, 14.5807], [6.2582, -4.4144, 10.6878], [6.272, -1.4866, 10.6753], [4.1976, -1.4623, 12.7216], [12.5121, 1.4766, 12.7307], [14.5542, 1.4229, 14.7544], [6.2749, -1.3776, 14.7619], [-0.0135, 0.002, 10.656], [10.4395, -2.9575, 12.7464], [-0.0797, -0.0058, 14.7399], [4.1891, 0.0021, 10.6559], [6.2643, 2.9602, 12.8056], [4.2551, -0.0062, 14.74], [8.3612, -0.002, 10.662], [10.4393, 2.9872, 12.7943], [8.3642, 0.002, 14.7692], [12.5179, -0.0019, 10.6619], [6.2629, -2.9454, 12.8051], [12.5145, 0.0028, 14.7692]]}}}, {"form": 2, "energy, eV": {"r²SCAN": 0.37, "PBEsol": 0.34, "RPBE": 0.31}, "in r²SCAN": {"parts": [{"part": "Al vacancy", "site's depth under the top": 0.0}, {"part": "Al vacancy", "site's depth under the top": 0.0}, {"part": "Al adatom", "height over the top": 0.17, "straight beneath": "no atom", "neighbours": {"Pt": "2 at 2.64, 1 at 2.69", "Al": "2 at 2.80, 2 at 2.88"}}], "the parts' distances from each other": [3.13, 2.31, 2.31]}}, {"form": 3, "energy, eV": {"r²SCAN": 0.56, "PBEsol": 0.58, "RPBE": 0.55}, "in r²SCAN": {"parts": [{"part": "Al vacancy", "site's depth under the top": 0.0}, {"part": "Al vacancy", "site's depth under the top": 0.0}, {"part": "Al adatom", "height over the top": 0.14, "straight beneath": "no atom", "neighbours": {"Pt": "1 at 2.54, 1 at 2.84, 2 at 2.93", "Al": "3 at 2.74, 1 at 2.77"}}], "the parts' distances from each other": [4.18, 2.57, 2.57]}}], "hops, with energies likewise": [{"hop": 1, "from form": 1, "to form": 1, "moves": ["Al goes 2.3 Å, from Al's site to Al's site"], "saddle, eV": {"r²SCAN": 0.15, "PBEsol": 0.06, "RPBE": 0.08}}, {"hop": 2, "from form": 1, "to form": 2, "moves": ["Al goes 2.32 Å, from Al's site to off the sites"], "saddle, eV": {"r²SCAN": 0.78, "PBEsol": 0.74, "RPBE": 0.69}, "r²SCAN Vineyard prefactor from form 1, THz": 9.1}, {"hop": 3, "from form": 1, "to form": 3, "moves": ["Al goes 2.6 Å, from Al's site to off the sites"], "saddle, eV": {"r²SCAN": 0.86, "PBEsol": 0.84, "RPBE": 0.76}, "r²SCAN Vineyard prefactor from form 1, THz": 5.2}], "directions": {"along [-110]": {"the hops in one period of r²SCAN's route, each in some orientation and sense": [3, 3], "limiting hop": {"r²SCAN": 3, "PBEsol": 3, "RPBE": 3}, "migration barrier, eV": {"r²SCAN": 0.86, "PBEsol": 0.84, "RPBE": 0.76, "spread": "0.10 eV, or 12% of their mean size"}, "activation energy, with its formation, eV": {"r²SCAN": 1.91, "PBEsol": 2.0, "RPBE": 1.58, "spread": "0.42 eV, or 23% of their mean size"}, "rates": {"r²SCAN unstable mode, i THz": 2.9, "r²SCAN Vineyard prefactor from form 1, in the fixed cell, THz": 5.2, "log10 of the passages over one such saddle each way, per second, over the number of defects in the lowest form": {"100 °C": {"r²SCAN": 1.1, "PBEsol": 1.4, "RPBE": 2.5, "spread": 1.4}, "300 °C": {"r²SCAN": 5.2, "PBEsol": 5.4, "RPBE": 6.1, "spread": 0.9}, "400 °C": {"r²SCAN": 6.3, "PBEsol": 6.5, "RPBE": 7.1, "spread": 0.8}}}, "log10 of the defect's own diffusion coefficient at 300 °C, in cm²/s": {"r²SCAN": -9.9, "PBEsol": -9.7, "RPBE": -9.0}, "log10 of δD, in cm³/s": {"100 °C": {"r²SCAN": -35.5, "PBEsol": -36.7, "RPBE": -31.1, "spread": 5.6}, "300 °C": {"r²SCAN": -26.5, "PBEsol": -27.3, "RPBE": -23.6, "spread": 3.7}, "400 °C": {"r²SCAN": -24.0, "PBEsol": -24.7, "RPBE": -21.6, "spread": 3.1}}, "limiting saddle, in r²SCAN": {"moving atoms": [{"element": "Al", "off the straight line": 0.23, "neighbours": {"Pt": "1 at 2.44, 1 at 2.64", "Al": "1 at 2.61, 1 at 2.76"}, "Bader charge": 1.06}], "structure": {"elements, in order": "Al16Pt8Al23Pt12", "positions": [[2.0879, 1.4764, 6.5], [10.4396, -1.4764, 6.5], [8.3517, -1.4764, 8.5879], [8.3517, -4.4292, 8.5879], [6.2638, 1.4764, 6.5], [6.2638, 4.4292, 6.5], [12.5275, -1.4764, 8.5879], [4.1758, 1.4764, 8.5879], [10.4396, 1.4764, 6.5], [2.0879, -1.4764, 6.5], [8.3517, 4.4292, 8.5879], [8.3517, 1.4764, 8.5879], [6.2638, -4.4292, 6.5], [6.2638, -1.4764, 6.5], [4.1758, -1.4764, 8.5879], [12.5275, 1.4764, 8.5879], [0.0, 0.0, 6.5], [10.4396, -2.9528, 8.5879], [4.1758, 0.0, 6.5], [6.2638, 2.9528, 8.5879], [8.3517, 0.0, 6.5], [10.4396, 2.9528, 8.5879], [12.5275, 0.0, 6.5], [6.2638, -2.9528, 8.5879], [10.4259, -4.4339, 10.6677], [10.4506, -1.5038, 10.7013], [8.368, -1.4647, 12.7531], [8.3645, -4.39, 12.7264], [10.4462, -1.3651, 14.6957], [6.2813, 1.4869, 10.6804], [6.2666, 4.4083, 10.688], [12.5396, -1.4586, 12.726], [4.1457, 1.4917, 12.614], [5.0314, 2.3854, 15.0698], [14.7334, -1.3059, 14.7852], [10.4477, 1.4824, 10.6738], [10.4233, 4.4198, 10.6649], [8.3473, 4.4439, 12.7223], [8.326, 1.4796, 12.7487], [10.5161, 1.4042, 14.7248], [2.1083, -1.3062, 14.6673], [6.2547, -4.391, 10.7097], [6.2677, -1.4767, 10.6779], [4.131, -1.4493, 12.7142], [12.5345, 1.4735, 12.7526], [14.595, 1.3892, 14.6739], [6.1559, -0.9905, 14.5525], [-0.0214, 0.0162, 10.6618], [10.4447, -2.9471, 12.789], [0.0395, 0.0355, 14.7152], [4.1763, -0.0099, 10.6266], [6.2721, 2.9616, 12.8146], [4.0586, 0.176, 14.6853], [8.3684, -0.0066, 10.6717], [10.4319, 2.9464, 12.7852], [8.4121, 0.0138, 14.7501], [12.5356, 0.001, 10.6642], [6.2414, -2.8751, 12.8364], [12.5556, -0.0463, 14.7923]]}}}, "across [-110]": {"the hops in one period of r²SCAN's route, each in some orientation and sense": [2, 2, 1], "limiting hop": {"r²SCAN": 2, "PBEsol": 2, "RPBE": 2}, "migration barrier, eV": {"r²SCAN": 0.78, "PBEsol": 0.74, "RPBE": 0.69, "spread": "0.10 eV, or 13% of their mean size"}, "activation energy, with its formation, eV": {"r²SCAN": 1.83, "PBEsol": 1.9, "RPBE": 1.51, "spread": "0.39 eV, or 22% of their mean size"}, "rates": {"r²SCAN unstable mode, i THz": 3.0, "r²SCAN Vineyard prefactor from form 1, in the fixed cell, THz": 9.1, "log10 of the passages over one such saddle each way, per second, over the number of defects in the lowest form": {"100 °C": {"r²SCAN": 2.4, "PBEsol": 3.0, "RPBE": 3.7, "spread": 1.3}, "300 °C": {"r²SCAN": 6.1, "PBEsol": 6.5, "RPBE": 6.9, "spread": 0.8}, "400 °C": {"r²SCAN": 7.1, "PBEsol": 7.4, "RPBE": 7.8, "spread": 0.7}}}, "log10 of the defect's own diffusion coefficient at 300 °C, in cm²/s": {"r²SCAN": -8.7, "PBEsol": -8.3, "RPBE": -7.8}, "log10 of δD, in cm³/s": {"100 °C": {"r²SCAN": -33.9, "PBEsol": -34.8, "RPBE": -29.6, "spread": 5.2}, "300 °C": {"r²SCAN": -25.3, "PBEsol": -25.9, "RPBE": -22.5, "spread": 3.4}, "400 °C": {"r²SCAN": -22.9, "PBEsol": -23.4, "RPBE": -20.5, "spread": 2.9}}, "limiting saddle, in r²SCAN": {"moving atoms": [{"element": "Al", "off the straight line": 0.19, "neighbours": {"Pt": "1 at 2.46, 1 at 2.48", "Al": "1 at 2.78"}, "Bader charge": 1.27}], "structure": {"elements, in order": "Al16Pt8Al23Pt12", "positions": [[2.0879, 1.4764, 6.5], [10.4396, -1.4764, 6.5], [8.3517, -1.4764, 8.5879], [8.3517, -4.4292, 8.5879], [6.2638, 1.4764, 6.5], [6.2638, 4.4292, 6.5], [12.5275, -1.4764, 8.5879], [4.1758, 1.4764, 8.5879], [10.4396, 1.4764, 6.5], [2.0879, -1.4764, 6.5], [8.3517, 4.4292, 8.5879], [8.3517, 1.4764, 8.5879], [6.2638, -4.4292, 6.5], [6.2638, -1.4764, 6.5], [4.1758, -1.4764, 8.5879], [12.5275, 1.4764, 8.5879], [0.0, 0.0, 6.5], [10.4396, -2.9528, 8.5879], [4.1758, 0.0, 6.5], [6.2638, 2.9528, 8.5879], [8.3517, 0.0, 6.5], [10.4396, 2.9528, 8.5879], [12.5275, 0.0, 6.5], [6.2638, -2.9528, 8.5879], [10.4465, -4.4377, 10.6683], [10.4464, -1.4993, 10.6936], [8.3315, -1.4667, 12.6387], [8.3737, -4.4196, 12.7065], [9.5598, -2.3428, 14.9751], [6.2653, 1.5047, 10.7102], [6.2595, 4.4042, 10.707], [12.5017, -1.4802, 12.7781], [4.1585, 1.4624, 12.7832], [6.3813, 1.2827, 14.6929], [14.7307, -1.285, 14.7076], [10.4441, 1.4812, 10.6789], [10.4484, 4.4119, 10.6798], [8.3722, 4.4437, 12.7444], [8.374, 1.4547, 12.7549], [10.4377, 1.1795, 14.6075], [2.1027, -1.1796, 14.5765], [6.2609, -4.4396, 10.6521], [6.2626, -1.476, 10.6498], [4.2037, -1.4815, 12.7176], [12.5394, 1.4566, 12.7295], [14.603, 1.4976, 14.8031], [6.2926, -1.5253, 14.8148], [0.0038, -0.0131, 10.6579], [10.4496, -2.9745, 12.773], [0.0137, 0.1193, 14.7399], [4.1811, 0.0097, 10.6665], [6.2839, 2.9612, 12.8612], [4.2993, -0.0802, 14.7557], [8.3532, 0.0182, 10.6406], [10.4503, 2.9458, 12.8053], [8.3883, -0.1643, 14.7712], [12.5242, -0.017, 10.6676], [6.2527, -2.9679, 12.7366], [12.621, 0.0388, 14.7694]]}}}}, "for reference, copper's vacancy on (111), calculated alike": {"migration barrier, eV": {"r²SCAN": 0.74, "PBEsol": 0.75, "RPBE": 0.63}, "activation energy, with its formation, eV": {"r²SCAN": 1.61, "PBEsol": 1.68, "RPBE": 1.35}}, "doubts": ["Some of these results are doubtful; see the notes after them."], "notes_on_the_results": {"doubts": ["In r²SCAN the Al adatom on (110) forms for under 0.15 eV, so in equilibrium this face wouldn't stay as it was cut.", "In r²SCAN the Pt adatom on (110) forms for under 0.15 eV, so in equilibrium this face wouldn't stay as it was cut."]}, "run_times": ["r²SCAN relaxation of the crystal, and its stresses in each functional, in the DFT code (3 atoms): 39 s on 16 vCPUs (AMD EPYC).", "r²SCAN relaxation of the clean face in the DFT code (15 atoms): 13 s on 16 vCPUs (AMD EPYC).", "r²SCAN relaxation, 4 runs (59 to 60 atoms): 9 to 20 s each on one H100.", "r²SCAN single point, with a search for lower electronic states, in the DFT code, 7 runs (59 to 60 atoms): 18 to 32 s each on one H100.", "PBEsol single point, with a search for lower electronic states, in the DFT code, 7 runs (59 to 60 atoms): 12 to 22 s each on one H100.", "RPBE single point, with a search for lower electronic states, in the DFT code, 7 runs (59 to 60 atoms): 11 to 25 s each on one H100.", "r²SCAN vibrations in the DFT code (60 atoms): 33 s on one H100.", "search for forms and paths on a learned potential, 2 runs (59 atoms): 152 to 188 s each on 16 vCPUs (AMD EPYC).", "r²SCAN single points on proposed structures in the DFT code (59 atoms): 15 s on one H100.", "r²SCAN climbing-image elastic band in the DFT code, 3 runs (59 atoms): 26 to 36 s each on one H100.", "r²SCAN vibrations, for some of the atoms, in the DFT code, 8 runs (59 atoms): 85 to 111 s each on one H100."]}